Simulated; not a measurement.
{"formula": "MgSn3", "space_group": "I4/mmm", "property": "electric field gradients and quadrupole couplings", "method": {"name": "r²SCAN", "program": "dft", "known_error": "In our tests on 74 crystals, 83 quadrupole couplings of various elements lay typically 10% from the measured ones, and within 25% four times in five, though small ones can be far off."}, "notes": ["The gradients are for atoms at rest. Vzz is the tensor's principal value of largest size. A coupling is the size of eQVzz/h, for the isotope's tabulated quadrupole moment Q (Stone, IAEA, INDC(NDS)-0833, 2021). A site's number counts its element's sites in the structure's order.", "Spin–orbit coupling is left out, which can move the gradients at and beside Sn. In our tests it moved some heavy elements' by next to nothing, and Bi's in Bi₂Se₃ by over half.", "The remaining notes are on the crystal's structure and ground state.", "r²SCAN puts grey tin, the reference for Sn, about 0.1 eV per atom too far below white tin, the metal (against the real difference in Mehl et al., arXiv:2010.07168). So a metal's formation energy can be about 0.1 eV too high for each Sn atom, as our fit to measured intermetallics also finds, with a wide scatter. That changes its energy above the hull only where elemental Sn is a competing phase."], "caution": "Some of these results are doubtful; see the notes after them.", "values": {"sites": {"Mg": {"Vzz_1e21_V_per_m2": 0.07, "asymmetry": 0.0, "Vzz_axis": "along c", "isotope": "25Mg", "quadrupole_coupling_size_MHz": 0.332, "highest_NQR_line_MHz": 0.1}, "Sn1": {"Vzz_1e21_V_per_m2": 11.3, "asymmetry": 0.0}, "Sn2": {"Vzz_1e21_V_per_m2": -0.65, "asymmetry": 0.0}}}, "structure": {"cell": {"a": 4.555, "c": 9.842}, "sites": [["Mg", "2a", 0, 0, 0], ["Sn", "2b", 0, 0, 0.5], ["Sn", "4d", 0, 0.5, 0.25]], "relaxed_in": "r²SCAN", "starting_structure": "a calculated one from the Materials Project"}, "ground_state": {"method": "r²SCAN", "program": "dft", "energy_above_hull_meV_per_atom": 195, "magnetic_order": "none"}, "notes_on_the_results": {"notes": ["At Sn1 and Sn2, a coarser mesh of k-points may change the gradient by up to a quarter, or by 0.04 × 10²¹ V/m² where it is small.", "The remaining notes are on the crystal's structure and ground state.", "Another structure of this formula, one from the Materials Project in space group Pm-3m, lies 8 meV per atom below the crystal."]}, "run_times": {"this_property": ["r²SCAN single point with electric field gradients (4 atoms, 10,976 k-points): 10 s on 16 vCPUs (AMD EPYC).", "r²SCAN single point with electric field gradients (4 atoms, 3,888 k-points): 22 s on 4 vCPUs (Intel Xeon).", "Together these used 4.1 vCPU-minutes."]}}